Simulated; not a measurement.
{"step": "CH3N(CH2)CH2CHN(CH3)CH3* → CH3N(CH2)CH2CHN(CH2)CH3* + H*", "face": "CoSi(100)", "about": "Part of a network of reactions for the thermal atomic layer deposition of CoSi on itself. The slab was cut from the crystal at rev-vdW-DF2's lattice (a = 4.419 Å), and is 7.5 Å thick, with its lowest 50% of atoms held and Co and Si outermost. In rev-vdW-DF2 it had the lowest surface energy, by only 1 to 3%, of 29 endings of 6 low-index faces that aren't polar, each in its smallest cell, at chemical potentials midway between those of the film's equilibria with its two neighbouring solids. In rev-vdW-DF2's tests of this slab with Cl, CO and an adatom, a finer k-mesh than the energies' moved an energy of adsorption by up to 0.008 eV (0.5%), a wider cell (where the site was the same) by 0.005 eV (0.3%), and more held layers by 0.01 eV (0.7%), where the percentages are of those energies' mean size. The clean slab has no moment in rev-vdW-DF2, but r²SCAN+rVV10 has a magnetic state that is 20 meV an atom lower, which isn't used.", "method": "Plane-wave PAW DFT in our DFT code. rev-vdW-DF2 made the structures and vibrations, from starts that learned potentials proposed, and r²SCAN+rVV10, optB88-vdW and RPBE are single points on those structures. optB88-vdW is close kin to rev-vdW-DF2, so their agreement shows little, and RPBE has no dispersion, so it binds large fragments too weakly. A star marks what is adsorbed. Each fragment is alone in its cell on a clean face, where a film that grows is crowded and rough. Energies are electronic, with no zero-point energy unless they say so. The slab is Co48Si48, with its lowest 48 atoms held, in a cell of 1.17 nm² by 25 Å, with a dipole correction. Its k-mesh is 2×2 shifted for structures and 3×3 for energies, which are extrapolated from a Gaussian smearing of 0.2 eV. Each energy had a search for lower electronic states. rev-vdW-DF2's also tested for a magnet, and the other methods have spin only where it found one. Wavenumbers are with the slab held still, so by the reduced mass the stretch of a bond to one of its atoms is too low, by up to about half where that atom is much the lighter. Reactants and products are each at their lowest found, and apart, from runs that aren't among those timed here. Atoms count as bonded within 1.22 times the sum of their covalent radii plus 0.1 Å, and hollows of different stacking aren't told apart.", "search": "The learned potential PET-MAD began 18 scans and 40 guesses with the bonds half made, and refined the lowest, which it also tried at 24 other places. Another learned potential climbed from 32 copies of the lowest tops. DFT tried 4 of the lowest paths, and a lower one may exist. Moves between sites and conformers are taken to be faster than the step. One calculator jumped between all these structures, which is the likely cause of any warning on its trajectory's energy.", "known_errors": ["Against 15 barriers of small molecules on Ru, Rh, Ir and NiAl, derived from measurements (three are those of functionals that match molecular beams, one of them RPBE), the mean absolute error was 0.41 eV (46% of the mean size) in rev-vdW-DF2, 0.50 (55%) in r²SCAN+rVV10, 0.35 (39%) in optB88-vdW and 0.16 (18%) in RPBE. On average rev-vdW-DF2 put the 7 from the gas 0.56 eV (77%) too low, the 5 splittings on the surface 0.29 eV (31%) too low and the 3 recombinations 0.28 eV (22%) too high. In rev-vdW-DF2, 29 differences between them of over 0.2 eV (0.87 on average) were 58% off, and 86% had the right sign. So rev-vdW-DF2 missed our pass mark (0.2 eV and 25%, with differences under 50% off and 85% right in sign). RPBE met it. Trends between faces are barely tested. No measured case had a halogen, a precursor or a large ligand, or was on Mo or a silicide.", "A random 162 steps were searched again on PET-MAD alone, about three times as hard and from another seed. In rev-vdW-DF2 its top was over 0.1 eV lower (about 14% of a typical barrier) in 24, and that much higher in 11. Only 10 of the lower ones were converged saddles that lead to the products, and those were at most 0.5 eV lower.", "As a test of the program alone, VASP made r²SCAN+rVV10 single points on the same structures for 1099 steps of smaller fragments without spin. Its barriers differed from our DFT code's by a mean 0.004 eV (0.6% of their mean size), and by at most 0.03."], "outcome": "The top is a saddle that was converged on DFT's forces, with a negative curvature along its mode. DFT relaxations from its two sides gave the structures before and after it. Those could stop at 0.05 eV/Å, so either may be a shelf and no true minimum.", "top_above_the_reactants_eV": {"rev-vdW-DF2": 0.79, "r²SCAN+rVV10": 0.84, "optB88-vdW": 0.85, "RPBE": 0.75, "range": "0.10 eV, 12% of their mean size (0.06 eV without RPBE)"}, "reaction_energy_eV": {"rev-vdW-DF2": 0.41, "r²SCAN+rVV10": 0.43, "optB88-vdW": 0.49, "RPBE": 0.54, "range": "0.13 eV, 28% of their mean size (0.08 eV without RPBE)", "signs": "agree"}, "rates": {"about": "By transition-state theory, at kT/h over the highest in free energy of the top and the two sides, with no tunnelling, diffusion or count of equivalent paths. Where two fragments meet, a constant is per site, and is to be multiplied by both coverages. The adsorbate's atoms vibrate harmonically on a rigid slab, with imaginary modes and those under 50 cm⁻¹ raised to that, which understates the entropy of what is loosely bound.", "°C": [200, 300, 400], "forward": {"rev-vdW-DF2_zero_point_change_to_the_top_eV": -0.18, "rev-vdW-DF2_prefactor_over_the_top_at_300_°C_per_s": "1.8e+13", "log10_rate_constant_per_s": {"rev-vdW-DF2": [6.6, 7.8, 8.7], "r²SCAN+rVV10": [6.1, 7.4, 8.4], "optB88-vdW": [6.0, 7.3, 8.3], "RPBE": [7.1, 8.2, 9.0], "range": [1.1, 0.9, 0.7], "range_without_RPBE": [0.6, 0.5, 0.4]}}, "backward": {"rev-vdW-DF2_zero_point_change_to_the_top_eV": -0.03, "rev-vdW-DF2_prefactor_over_the_top_at_300_°C_per_s": "2.5e+13", "log10_rate_constant_per_s": {"rev-vdW-DF2": [9.5, 10.2, 10.8], "r²SCAN+rVV10": [9.3, 10.1, 10.6], "optB88-vdW": [9.8, 10.5, 11.0], "RPBE": [11.4, 11.8, 12.1], "range": [2.1, 1.7, 1.5], "range_without_RPBE": [0.5, 0.4, 0.4]}}}, "in_rev-vdW-DF2": {"apart": {"CH3N(CH2)CH2CHN(CH3)CH3*": "C to 1 Co; N to 1 Co (×2); C to 1 Si", "CH3N(CH2)CH2CHN(CH2)CH3*": "C to 1 Co (×2); N to 1 Co (×2); C to 1 Si", "H*": "H to 1 Co and 1 Si"}, "along_the_path": {"before": {"eV_against_the_top_on_the_structures_mesh": -0.36, "parting_C19–H21_Å": 1.17, "bonded": "C to 1 Co; N to 1 Co; C to 1 Si; H to 1 Co"}, "top": {"eV_against_the_top_on_the_structures_mesh": 0.0, "parting_C19–H21_Å": 1.63, "bonded": "C to 1 Co (×2); N to 1 Co; C to 1 Si; H to 1 Co and 1 Si"}, "after": {"eV_against_the_top_on_the_structures_mesh": -0.09, "parting_C19–H21_Å": 2.07, "bonded": "C to 1 Co (×2); N to 1 Co; C to 1 Si; H to 1 Co and 1 Si"}}, "at_the_top": {"bonds_to_the_slab_Å": {"C1–Co(s)": [1.97], "N4–Co(s)": [2.04], "C12–Si(s)": [2.01], "C19–Co(s)": [2.19], "H21–Co(s)": [1.54], "H21–Si(s)": [1.83]}, "own_bonds_Å": {"C1–N4": 1.41, "N4–C5": 1.47, "N4–C9": 1.47, "C9–C12": 1.52, "C12–N14": 1.44, "N14–C15": 1.45, "N14–C19": 1.41}, "bader_charge_e": -0.71, "bader_charges_e": {"C1": 0.22, "N4": -1.03, "C5": 0.31, "C9": 0.33, "C12": -0.15, "N14": -1.02, "C15": 0.34, "C19": 0.24}, "work_function_eV": {"clean": 4.79, "with_it": 3.65}, "d_band_centre_of_the_bonded_atoms_when_clean_eV": -1.05, "largest_move_of_a_slab_atom_Å": 0.3, "wavenumbers_cm-1": "573i 89 90 122 132 158 170 182 242 276 296 310 346 400 428 433 467 511 515 551 630 733 776 831 889 909 966 995 1024 1039 1044 1069 1082 1096 1110 1137 1166 1238 1245 1288 1293 1335 1369 1397 1402 1416 1422 1427 1434 1439 1440 1447 1793 2808 2894 2920 2961 2966 2972 2978 2988 2999 3015 3024 3043 3076", "structure_Å": "C1 0.00 0.00 1.86; H2 -0.74 0.77 2.09; H3 1.03 0.28 2.10; N4 -0.36 -1.32 2.20; C5 -1.67 -1.54 2.84; H6 -2.40 -0.80 2.47; H7 -1.56 -1.42 3.94; H8 -2.05 -2.54 2.61; C9 0.70 -2.17 2.75; H10 1.66 -1.70 2.50; H11 0.60 -2.20 3.85; C12 0.64 -3.57 2.16; H13 -0.33 -4.05 2.38; N14 1.70 -4.36 2.73; C15 1.40 -5.75 3.04; H16 2.21 -6.17 3.66; H17 1.29 -6.37 2.13; H18 0.46 -5.81 3.61; C19 2.98 -4.11 2.20; H20 3.22 -3.05 2.12; H21 3.31 -5.35 1.19; H22 3.77 -4.60 2.80; Co(s) -0.26 -1.02 0.19; Si(s) 0.84 -3.37 0.17; Co(s) 3.03 -4.38 0.02; Si(s) 3.99 -6.50 -0.07"}}, "run_times": ["a search for a fragment's poses with the learned potential PET-MAD (118 atoms): 1,186 s on 16 vCPUs (AMD EPYC).", "a search for a step's saddles with the learned potential PET-MAD (118 atoms): 1,888 s on 16 vCPUs (AMD EPYC).", "rev-vdW-DF2 search for a saddle and its ends in our DFT code, with the learned potential PET-MAD choosing the steps, 2 runs (118 atoms): 549 to 1,396 s each on 16 vCPUs (AMD EPYC, Intel Xeon).", "rev-vdW-DF2 relaxation of a slab in our DFT code (96 atoms): 26 s on 16 vCPUs (AMD EPYC).", "rev-vdW-DF2 single point on a slab in our DFT code, with a search for lower electronic states, 3 runs (96 to 118 atoms): 18 to 791 s each on 16 vCPUs (AMD EPYC).", "r²SCAN+rVV10 single point on a slab in our DFT code, with a search for lower electronic states, 2 runs (96 to 118 atoms): 173 to 236 s each on 16 vCPUs (AMD EPYC).", "optB88-vdW single point on a slab in our DFT code, with a search for lower electronic states, 2 runs (96 to 118 atoms): 42 to 121 s each on 16 vCPUs (AMD EPYC).", "RPBE single point on a slab in our DFT code, with a search for lower electronic states, 2 runs (96 to 118 atoms): 36 to 73 s each on 16 vCPUs (AMD EPYC, Intel Xeon).", "searches for saddles and their ends with a learned potential, and not DFT (118 atoms): 19 s on one shared H100.", "rev-vdW-DF2 force constants of an adsorbate by finite differences in our DFT code, 4 runs (118 atoms): 707 to 951 s each on 16 vCPUs (AMD EPYC)."]}